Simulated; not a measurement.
{"formula": "Ca2LaRuO6", "space_group": "P-1", "property": "lattice thermal conductivity", "of": {"temperature_K": 300}, "method": {"name": "the phonons' Boltzmann equation with three-phonon, four-phonon and isotope scattering but none by spins, and wave-like tunnelling between branches, on forces from r²SCAN", "program": "The DFT code, phono3py 4.13 and FourPhonon 1.3, with our own scripts for the force constants", "known_error": "In our test of r²SCAN near 300 K on 44 crystals that are bonded in three dimensions, it lay typically 13% above single crystals' measured values and 50% above polycrystals', and one in ten was off by a factor of 2. None of those was a metal or a magnet, or held hydrogen."}, "notes": ["The crystal is taken as perfectly ordered, and any mixing of its elements on one kind of site, as in a solid solution, would usually lower the conductivity, and greatly if their masses differ widely.", "The conductivity is a mean over directions, for the perfect lattice as it is at 0 K, whether or not that survives to this temperature.", "The force constants were fitted to the forces in 70 randomly displaced supercells, with Born charges found by perturbation theory with PBEsol+U, on the crystal as relaxed in that, with a U of 3.5 eV on Ru.", "The forces are those of the antiferromagnetic state that was calculated, at 0 K. Heat that the spins carry is left out, and so is their scattering of phonons. That scattering would lower the lattice's part, above all where the spins are disordered. In our test at 300 K, MnF₂, MnO and MnTe, and NiO and Fe₂O₃ with a U, came out at 0.7 to 1.4 times their measured conductivities, but Cr₂O₃ at 3.4 times.", "The strongest bonds set the cubic forces' share, which says little of a loosely held atom.", "The carriers' medians are weighted by the heat that each mode carries, and that of the free path needn't be the product of the other two. These medians follow whichever modes still carry the heat, so more scattering can raise them.", "Branches are counted from the lowest at each wavevector.", "The phonons' mesh has 315 wavevectors, and a listed mode's share of the heat is that of all its equivalent wavevectors together. The modes nearest Γ also stand for the longer waves that the mesh misses, so their shares, and those of the lowest frequencies, depend on the mesh.", "Tunnelling between branches is in the conductivity, and is left out of the shares of the heat and of the medians.", "An element's sites are numbered in the order in which the structure lists them.", "The heat capacity and the diffusivity too are the vibrations' alone.", "Wavevectors q are in the reciprocal axes of the conventional cell.", "The remaining notes are on the crystal's structure and ground state.", "r²SCAN can choose the wrong magnetic order, or give one to a crystal that really has none."], "caution": "The crystal's structure or ground state is in some doubt; see the notes after the results.", "values": {"conductivity_W_per_m_K": 2.7, "conductivity_by_axis_W_per_m_K": {"a": 2.6, "b": 2.4, "c": 2.9}, "isotopically_pure_conductivity_W_per_m_K": 2.7, "conductivity_in_100_nm_grains_W_per_m_K": 2.0, "conductivity_by_axis_within_one_100_nm_grain_W_per_m_K": {"a": 1.9, "b": 1.9, "c": 2.2}, "frequency_below_which_heat_is_carried_in_100_nm_grains_cm-1": {"50%": 64, "90%": 239}, "percent_of_heat_by_the_lowest_three_branches_in_100_nm_grains": 69, "lattice_thermal_diffusivity_mm2_per_s": 1.1, "isochoric_heat_capacity_MJ_per_m3_K": 2.51, "heat_carriers": {"median_free_path_nm": 33, "median_speed_km_per_s": 3.2, "median_lifetime_ps": 8.3, "percent_of_heat_capacity_that_carries_half_the_heat": 0.33}, "frequency_below_which_heat_is_carried_cm-1": {"50%": 54, "90%": 184}, "percent_of_heat_by_frequency_cm-1": {"0 to 50": 41, "50 to 100": 41, "100 to 150": 6, "150 to 200": 5, "200 to 250": 2, "250 to 300": 2, "over 300": 4}, "percent_of_heat_by_branch": {"1": 22, "2": 29, "3": 27, "4": 2, "5": 1, "6": 1, "7 to 60": 18}, "modes_that_carry_the_most_heat": [{"branch": 3, "at": "q = (1/9, 0, 0)", "equivalent_wavevectors": 2, "frequency_cm-1": 43, "speed_km_per_s": 6.3, "lifetime_ps": 21, "percent_of_heat": 5.4}, {"branch": 3, "at": "q = (0, 0, 1/5)", "equivalent_wavevectors": 2, "frequency_cm-1": 54, "speed_km_per_s": 6.1, "lifetime_ps": 15, "percent_of_heat": 5.1}, {"branch": 3, "at": "q = (0, 1/7, 0)", "equivalent_wavevectors": 2, "frequency_cm-1": 52, "speed_km_per_s": 5.9, "lifetime_ps": 9.7, "percent_of_heat": 3.0}, {"branch": 2, "at": "q = (0, 0, 1/5)", "equivalent_wavevectors": 2, "frequency_cm-1": 29, "speed_km_per_s": 3.5, "lifetime_ps": 26, "percent_of_heat": 2.9}, {"branch": 2, "at": "q = (1/9, 0, 0)", "equivalent_wavevectors": 2, "frequency_cm-1": 24, "speed_km_per_s": 3.6, "lifetime_ps": 32, "percent_of_heat": 2.7}, {"branch": 1, "at": "q = (0, 1/7, 0)", "equivalent_wavevectors": 2, "frequency_cm-1": 28, "speed_km_per_s": 3.3, "lifetime_ps": 25, "percent_of_heat": 2.5}, {"branch": 1, "at": "q = (1/9, 0, 0)", "equivalent_wavevectors": 2, "frequency_cm-1": 21, "speed_km_per_s": 3.3, "lifetime_ps": 33, "percent_of_heat": 2.4}, {"branch": 1, "at": "q = (0, 0, 1/5)", "equivalent_wavevectors": 2, "frequency_cm-1": 27, "speed_km_per_s": 3.2, "lifetime_ps": 25, "percent_of_heat": 2.4}], "heat_capacity_weighted_anharmonic_linewidth_percent_of_frequency": 3.2, "cubic_forces_at_classical_thermal_displacements_percent_of_harmonic": 16, "four_phonon_percent_of_heat_carrying_phonons_scattering": 12, "tunnelling_percent_of_conductivity": 18}, "structure": {"cell": {"a": 5.601, "b": 5.851, "c": 8.095, "alpha": 89.43, "beta": 89.76, "gamma": 89.95}, "sites": [["Ca", "1a", 0, 0, 0], ["Ca", "1h", 0.5, 0.5, 0.5], ["Ca", "2i", 0.0166, 0.553, 0.2445], ["La", "2i", 0.4868, 0.0577, 0.2521], ["Ru", "1b", 0, 0, 0.5], ["Ru", "1e", 0.5, 0.5, 0], ["O", "2i", 0.0992, 0.0545, 0.7285], ["O", "2i", 0.176, 0.2754, 0.43], ["O", "2i", 0.2221, 0.3158, 0.058], ["O", "2i", 0.2912, 0.8243, 0.4598], ["O", "2i", 0.3269, 0.7815, 0.0579], ["O", "2i", 0.3863, 0.5389, 0.772]], "relaxed_in": "r²SCAN", "starting_structure": "a calculated one from the Alexandria database"}, "ground_state": {"method": "r²SCAN", "program": "dft", "energy_above_hull_meV_per_atom": 0, "magnetic_order": "antiferromagnetic"}, "notes_on_the_results": {"notes": ["The conductivity would be 12% higher without four-phonon scattering, and unchanged in the relaxation-time approximation.", "Our own correction for the longest sound waves, which phono3py's mesh samples poorly, gives 17% of the conductivity.", "The grains' walls are taken to scatter every phonon. The conductivity in grains includes 0.47 W/(m K) of tunnelling, which was calculated again with the walls' scattering added to the modes' widths. The values by axis within one grain include tunnelling.", "Tunnelling isn't calculated again for the mean values without four-phonon scattering and with one isotope of each element, but is held at 0.47 W/(m K).", "By the fitted force constants, the lowest optical mode at Γ is 92 cm⁻¹, with 41% of its kinetic energy on Ca (38% on Ca3), 21% on Ru (14% on Ru2), 20% on O and 18% on La; and the lowest mode of the waves that double the cell, at q = (1/2, 0, 1/2), is 54 cm⁻¹, with 35% of its kinetic energy on Ca (22% on Ca3), 34% on O (12% on O2 and 10% on O1) and 31% on La. A mode can be low because its atoms are heavy, so these shares needn't show which atom is held most loosely.", "A separate calculation of its harmonic spectrum, by frozen waves, found no imaginary mode at its own wavevectors.", "The remaining notes are on the crystal's structure and ground state.", "Without a U, the gap in r²SCAN of a compound with moments on an open d shell can be several times too narrow.", "The ground state leaves out spin–orbit coupling, which is strong on Ru, and can change or remove the moments, and with them the order and any gap."]}, "run_times": {"this_property": ["Drawing of randomly displaced supercells: 4 s on 4 vCPUs (AMD EPYC).", "r²SCAN single point, 74 runs (spin-polarised): from 45 s (160 atoms, 2 k-points) to 6.8 min (200 atoms, 2×2×2 k-mesh) on 16 vCPUs (Intel Xeon), summing to 3.0 h.", "PBEsol+U single point, 2 runs (40 atoms, spin-polarised): 35 s (16 k-points) and 73 s (90 k-points) on 16 vCPUs (Intel Xeon).", "PBEsol+U relaxation (40 atoms, 16 k-points, spin-polarised, 6 steps): 44 s on 16 vCPUs (Intel Xeon).", "PBEsol+U single point with band energies, 2 runs (40 atoms, 90 k-points, spin-polarised): 91 s (bands at 14 k-points) and 98 s (bands at 79 k-points) on 16 vCPUs (Intel Xeon).", "PBEsol+U DFPT permittivity and Born charges with their ground state (40 atoms, 48 k-points, further k-points of its own for the field's response, spin-polarised): 8.9 min on 16 vCPUs (Intel Xeon).", "phono3py and FourPhonon, phonon Boltzmann transport with three-phonon scattering and randomly sampled four-phonon processes, after a fit of force constants to given forces (20 atoms, 315 three-phonon q-points): 13 min on 16 vCPUs (Intel Xeon).", "Together these used 56 vCPU-hours."]}}